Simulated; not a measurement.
{"formula": "Mg5Ag4Ge", "space_group": "P4/mmm", "property": "optical response and colour of a metal", "method": {"name": "r²SCAN", "program": "dft", "known_error": "In our tests on 21 metals, its reflectance near 633 nm missed the measured one by 4 percentage points in the median, but by 19 to 28 in copper, TiN and AuAl₂, and in an earlier test by 38 in VN."}, "notes": ["The spectrum is that of independent particles, without local fields or spin–orbit coupling. The free electrons' damping isn't calculated, but taken as 0.1 eV. The transitions between bands are smeared by 0.1 eV, and their lifetimes, which would smooth peaks and dips, are left out.", "A reflectance is a flat surface's at normal incidence, and the colour is that of its mirror reflection in daylight. They and ε are means over polarisations. The film is free-standing and has that mean ε, and the sunlight is AM1.5G. The sphere is far smaller than the wavelength, and a value for a range is a mean over photon energy. The dip is the lowest clear local minimum from 390 to 750 nm, and its place is only rough.", "r²SCAN puts the filled d bands of Ag too high, so any transitions from them begin too low, in a true metal by some tenths of an eV.", "The lowest plasmon is taken as the first energy at which ε₁ rises through zero with an ε₂ under 2, or under 5 if that zero is sharp. The strongest peak of energy loss can lie far higher. Over 8 eV ε₁ often grazes zero, so the plasmon can be many eV wide, and another zero could have counted. Its energy hasn't been tested against measurement."], "structure": {"cell": {"a": 3.328, "c": 16.435}, "sites": [["Mg", "1a", 0, 0, 0], ["Mg", "2g", 0, 0, 0.1987], ["Mg", "2g", 0, 0, 0.3984], ["Ag", "2h", 0.5, 0.5, 0.0993], ["Ag", "2h", 0.5, 0.5, 0.2971], ["Ge", "1d", 0.5, 0.5, 0.5]], "relaxed_in": "r²SCAN", "starting_structure": "a calculated one from the Alexandria database"}, "values": {"unscreened_plasma_energy_of_free_electrons_eV": 7.26, "least_unscreened_plasma_energy_over_polarisations_eV": 6.04, "polarisation_of_plasmon_and_onset": "across c", "lowest_plasmon_eV": 9.45, "interband_onset_eV": null, "reflectance_percent": {"450 nm": 80, "550 nm": 83, "633 nm": 76, "650 nm": 75}, "permittivity_at_633_nm": {"ε1": -21, "ε2": 19}, "dip_in_reflectance": {"wavelength_nm": 660, "reflectance_percent": 75}, "interband_ε2": {"0.5 eV": 77, "0.75 eV": 34, "1 eV": 44, "1.25 eV": 35, "1.5 eV": 16, "2 eV": 18, "3 eV": 4.6, "5 eV": 2.9}, "plasmonic_quality_−ε1/ε2_at_633_nm": 1.1, "colour_CIELAB": {"L*": 92, "a*": -3, "b*": 1, "C*": 3}, "sunlight_absorbed_by_an_opaque_piece_percent": 17, "daylight_through_a_10_nm_film_percent": 23, "width_of_hyperbolic_range_eV": 0.0, "absorption_of_a_small_sphere_in_water_um2_per_um3": {"400 to 700 nm": 13, "700 to 1350 nm": 2.0}, "mean_interband_ε2_from_800_to_2500_nm": 37}, "ground_state": {"method": "r²SCAN", "program": "dft", "energy_above_hull_meV_per_atom": 63, "magnetic_order": "none"}, "notes_on_the_results": {"notes": ["The free electrons' plasma energy is 7.26 eV (7.8 across c and 6.0 along c). The plasmon is given for light polarised across c, where the crystal conducts best. With the transitions between bands, the lowest plasmon lies at 9.45 eV, where that polarisation's ε₁ rises through zero and ε₂, with the free electrons' part, is 1.1.", "Up to 8 eV, the mean ε₂ of the transitions between bands has local peaks of 19 at 1.9 eV and 6.9 at 3.6 eV. For light polarised across c, the ε₂ of the transitions between bands is already over 1 at 0.3 eV, the lowest energy that is looked at, so no onset is given. A clear window, in which it stays under 1 just above the plasmon, is looked for only where the plasmon lies under 5 eV.", "At 633 nm, depending on the polarisation, it reflects 75% across c and 79% along c, a contrast of 3 points by the unrounded values.", "Between 0.5 and 5 eV, a small sphere of it in water absorbs with its most prominent peak at 3.41 eV, where its cross-section for each volume is 70 μm² per μm³ and ε is −4.5 + 4.5i for the polarisation that absorbs most. By 5 eV that cross-section has risen further, to 184. The sphere's plasmon needs ε₁ near −3.5 and a small ε₂."]}, "run_times": {"this_property": ["r²SCAN single point with independent-particle optics (10 atoms, 324 k-points, 162-point k-mesh for the optics, 126 bands, k·p interpolation between the k-points): 80 s on 4 vCPUs (AMD EPYC)."]}}